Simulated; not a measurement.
{"formula": "Cs2BiTe3", "space_group": "Cmcm", "property": "relaxed structure and formation energy", "method": {"name": "r²SCAN+rVV10", "program": "dft"}, "notes": ["A learned potential took the relaxation's first steps, and DFT finished it. No distortion of lower symmetry was looked for, except any that an order of spins or orbitals brings, so the crystal may be unstable against one.", "The values with spin–orbit coupling rest on a further run, with no atom moved. All the others leave it out. In our tests on four compounds of Pb, formation energies lay 0.12 eV per atom below measured enthalpies on average without the coupling, and 0.03 below with it.", "The hull is built from a list of measured and predicted phases of these elements, in the same method. Most of those were relaxed by a learned potential and then loosely by DFT, which in a few left the potential's cell as it was.", "Without spin–orbit coupling, which lowers free atoms of Tl, Pb, Bi and Po, the cohesive energy is too high.", "The states at the Fermi level are averaged over about 0.1 eV.", "A label such as Te1 counts that element's sites, in the structure's order.", "The formation energy is relative to bcc Cs, rhombohedral Bi and trigonal Te."], "caution": "Some of these results are doubtful; see the notes after them.", "values": {"formation_energy_eV_per_atom": -0.773, "energy_above_hull_meV_per_atom": 89, "cohesive_energy_eV_per_atom": 2.71, "band_gap_eV": 0.0, "states_at_fermi_level_per_eV_per_atom": 0.11, "unenhanced_sommerfeld_coefficient_mJ_per_K2_per_mol_of_atoms": 0.26, "density_g_per_cm3": 5.18, "volume_Å3_per_atom": 45.8, "magnetic_order": "none", "formation_energy_with_spin_orbit_eV_per_atom": -0.746, "band_gap_with_spin_orbit_eV": 0.0, "states_at_fermi_level_with_spin_orbit_per_eV_per_atom": 0.13, "dimensions_of_bonding": 3, "is_polar": false, "nearest_neighbours_Å": {"Bi–Te": 2.85, "Cs–Te": 3.87}, "neighbours": {"Cs": "7 Te at 3.87 to 4.02 Å", "Bi": "5 Te (1 at 2.85 and 4 at 3.15 Å) [distorted BiTe₅ square pyramid]", "Te1": "1 Bi at 2.85 Å and 6 Cs (2 at 3.93 and 4 at 4.02 Å)", "Te2": "2 Bi at 3.15 Å, 2 Te at 3.39 Å and 4 Cs (2 at 3.87 and 2 at 3.95 Å)"}, "lowest_mixture_of_other_formulas": [{"formula": "CsBiTe2", "space_group": "R-3m", "share_of_atoms": 0.667, "formation_energy_eV_per_atom": -0.742, "structure_is_by_analogy": true}, {"formula": "Cs2Te2", "space_group": "Pbam", "share_of_atoms": 0.333, "formation_energy_eV_per_atom": -1.103, "structure_is_from": "the Materials Project"}], "energy_above_that_mixture_meV_per_atom": 89}, "structure": {"cell": {"a": 14.965, "b": 10.821, "c": 6.788}, "sites": [["Cs", "8g", 0.1421, 0.1711, 0.25], ["Bi", "4c", 0, 0.6023, 0.25], ["Te", "4c", 0, 0.8654, 0.25], ["Te", "8e", 0.3389, 0, 0]], "relaxed_in": "r²SCAN+rVV10", "before_relaxation": {"source": "a calculated one from the Alexandria database", "space_group": "Cmcm", "cell": {"a": 15.577, "b": 11.045, "c": 6.811}, "sites": [["Cs", "8g", 0.1439, 0.1677, 0.25], ["Bi", "4c", 0, 0.604, 0.25], ["Te", "4c", 0, 0.8649, 0.25], ["Te", "8e", 0.3444, 0, 0]]}}, "notes_on_the_results": {"notes": ["Through its 5 Te, Bi shares edges with 2 Bi. That count leaves out Cs.", "Learned potentials relaxed some other structures of this formula and put them higher, and DFT didn't calculate them, so one may still be lower. The nearest is in space group P2_1/c, and is estimated to lie about 35 meV per atom higher.", "The relaxed crystal is itself among the listed phases, one from Alexandria.", "No moments survive from a start with parallel spins.", "Its electrons could fill whole bands, but these overlap the next by at least 1.72 eV."], "on_the_method": {"known_error": "On compounds with a large volume per atom in our tests, it missed measured formation enthalpies by 0.06 eV per atom and volumes by 1.7% on average. Its competing phases and elements may have used any of our builds. Put on one zero, their energies agreed within 0.13 meV per atom in nine of ten, but about one magnetic run in fifty ended in another state."}}, "run_times": {"relaxation_and_ground_state": ["The learned potential PET-MAD, first guess at the structure, which DFT may not use (12 atoms): 13 s on 4 vCPUs (AMD EPYC).", "r²SCAN+rVV10 single point, 2 runs (12 atoms): 22 s (72 k-points, light settings) and 28 s (24 k-points, spin-polarised) on 4 vCPUs (Intel Xeon).", "r²SCAN+rVV10 single point (12 atoms, 72 k-points, spin-polarised, light settings): 10 s on 16 vCPUs (Intel Xeon).", "r²SCAN+rVV10 relaxation, 2 runs (12 atoms): 24 s (192 k-points, 5 steps) and 28 s (72 k-points, 8 steps) on 16 vCPUs (Intel Xeon).", "r²SCAN+rVV10 single point with band energies (12 atoms, 90 k-points, bands at 91 k-points): 24 s on 16 vCPUs (Intel Xeon).", "r²SCAN+rVV10 single point with density of states (12 atoms, 54 k-points, 432-point k-mesh for the density of states): 22 s on 16 vCPUs (Intel Xeon).", "r²SCAN+rVV10+SOC single point with density of states (12 atoms, 54 k-points, 432-point k-mesh for the density of states): 74 s on 16 vCPUs (Intel Xeon).", "Together these used 53 vCPU-minutes."]}}